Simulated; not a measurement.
{"formula": "Sr2EuCu2GaO7", "space_group": "Ima2", "property": "phonon spectrum", "method": {"name": "harmonic phonons by finite displacements in r²SCAN", "program": "The DFT code for the forces and phonopy 4.13 for the interpolation, with our own scripts for the force constants and sums", "known_error": "In our tests of r²SCAN on magnetic insulators, mostly with a U, the highest optical frequency at Γ, without any longitudinal shift, was typically 1% from the measured one and at worst 35% (17 crystals), and the entropy, which lacks the spins' part, up to 22% too low (4)."}, "notes": ["The force constants are from frozen waves at 6 distinct wavevectors, on a superlattice that is at least 10 Å across.", "Its magnetic state has less symmetry than its space group, as has any distortion that comes with it, which can split modes, and where it makes two kinds of one named point, the softer is listed.", "The sums over the modes are given whether or not the crystal survives to each temperature, and leave out anharmonicity, thermal expansion and the spins' part.", "The forces are those of its calculated ferrimagnetic order at 0 K.", "An instability between the calculated wavevectors could be missed, as could a weak one to a uniform strain.", "The Debye temperature is that of a Debye spectrum with the same mean frequency, and can lie far from the usual one, which rests on the sound waves.", "The dispersion's lines are in the reciprocal axes of the conventional cell, and run from Γ up to the wave that doubles the primitive cell. A point with * is interpolated, which is least sure for the lowest branches, and can make a real mode imaginary. The moments make some equivalent directions unlike. Each line is only one of those, and its indices don't say which. Without the LO–TO splitting, its longitudinal modes may be too low at ζ = 0, and any interpolated point is less sure.", "Wavevectors q are in the reciprocal axes of the conventional cell. After ≡ comes the shortest equivalent one.", "The remaining notes are on the crystal's structure and ground state.", "r²SCAN puts Eu's filled 4f levels too high, which narrows the gap of a compound of divalent Eu or closes it, and its volume can be 5% too small. It also binds trivalent Eu too weakly, by about 0.6 eV for each Eu atom beyond its usual error, in our test against measurement.", "Beside the open 4f shell of trivalent Ce, Eu or Yb, the gap in r²SCAN usually opens at the 4f levels, and was 4 to 8 times too narrow in our tests on five oxides.", "r²SCAN can choose the wrong magnetic order, or give one to a crystal that really has none."], "caution": "Some of these results are doubtful; see the notes after them.", "structure": {"cell": {"a": 22.982, "b": 5.494, "c": 5.392}, "sites": [["Sr", "8c", 0.1516, 0.0158, 0], ["Eu", "4a", 0, 0, 0.0028], ["Cu", "8c", 0.0735, 0.5009, 0.0031], ["Ga", "4b", 0.25, 0.5701, 0.9616], ["O", "4b", 0.25, 0.6199, 0.6133], ["O", "8c", 0.0643, 0.2485, 0.2519], ["O", "8c", 0.067, 0.7502, 0.7536], ["O", "8c", 0.1766, 0.0436, 0.5255]], "relaxed_in": "r²SCAN", "starting_structure": "a calculated one from the Materials Project"}, "values": {"has_imaginary_modes": false, "highest_frequency_cm-1": 686, "optical_frequencies_at_gamma_cm-1": [78, 78, 79, 83, 109, 113, 116, 124, 126, 126, 127, 131, 141, 141, 142, 144, 144, 146, 147, 154, 157, 161, 161, 167, 167, 174, 176, 186, 187, 204, 206, 210, 218, 234, 238, 239, 241, 254, 256, 264, 294, 294, 295, 297, 298, 307, 308, 310, 321, 326, 342, 346, 353, 357, 387, 403, 412, 419, 429, 430, 447, 459, 474, 540, 566, 578, 580, 581, 590, 591, 593, 633, 649, 651, 679], "frequencies_at_zone_boundary_cm-1": {"q = (0, 0, 1) ≡ (1, 0, 0)": [37, 39, 46, 47, 67, 84, 93, 98, 106, 115, 126, 127, 129, 129, 129, 139, 141, 141, 142, 145, 146, 149, 150, 155, 158, 164, 168, 169, 175, 179, 189, 191, 205, 210, 211, 215, 219, 231, 238, 256, 261, 264, 273, 283, 285, 298, 299, 300, 305, 307, 313, 328, 342, 346, 353, 357, 371, 385, 390, 399, 428, 429, 430, 441, 460, 474, 541, 562, 578, 581, 582, 591, 592, 594, 632, 649, 655, 679], "q = (1/2, 1/2, 0)": [48, 68, 80, 89, 93, 94, 101, 101, 107, 109, 110, 112, 118, 121, 126, 129, 133, 141, 146, 150, 155, 158, 161, 162, 171, 171, 179, 192, 194, 195, 208, 215, 220, 222, 235, 236, 236, 241, 242, 244, 254, 260, 273, 279, 280, 282, 282, 296, 297, 301, 309, 310, 322, 323, 341, 358, 389, 393, 394, 418, 425, 438, 460, 470, 476, 476, 501, 501, 565, 585, 589, 593, 605, 617, 637, 647, 649, 685], "q = (0, 1/2, 1/2)": [74, 76, 77, 81, 89, 94, 98, 99, 106, 108, 108, 109, 118, 124, 127, 128, 131, 139, 143, 145, 157, 160, 172, 177, 177, 181, 189, 189, 190, 192, 192, 197, 221, 237, 244, 245, 253, 256, 266, 273, 275, 276, 277, 277, 285, 291, 311, 316, 316, 325, 326, 331, 335, 336, 337, 350, 362, 370, 403, 410, 435, 439, 452, 453, 492, 493, 508, 510, 564, 565, 569, 570, 571, 571, 635, 636, 676, 676], "q = (1/2, 0, 1/2)": [80, 80, 86, 86, 93, 94, 102, 102, 107, 108, 117, 117, 122, 122, 133, 134, 138, 139, 147, 147, 158, 158, 163, 164, 167, 167, 183, 183, 196, 196, 216, 216, 221, 222, 236, 236, 240, 241, 244, 244, 264, 264, 276, 276, 285, 285, 296, 296, 300, 301, 309, 310, 318, 318, 347, 347, 391, 391, 419, 419, 441, 441, 449, 449, 486, 486, 490, 490, 557, 559, 586, 594, 601, 609, 641, 642, 677, 677]}, "dispersion_cm-1": {"(ζ, 0, 0)": {"ζ = 0": [0, 0, 0, 78, 78, 79, 83, 109, 113, 116, 124, 126, 127, 127, 131, 141, 141, 143, 144, 144, 146, 147, 154, 157, 161, 161, 167, 167, 174, 176, 186, 187, 204, 206, 210, 218, 234, 238, 239, 241, 254, 256, 264, 294, 294, 295, 297, 299, 307, 308, 310, 321, 326, 342, 346, 353, 357, 387, 403, 412, 419, 429, 430, 447, 459, 474, 540, 566, 578, 580, 581, 590, 591, 593, 633, 649, 651, 679], "ζ = 1/2*": [21, 22, 39, 62, 63, 91, 92, 104, 109, 112, 126, 127, 127, 130, 130, 139, 141, 141, 142, 144, 146, 147, 153, 157, 159, 162, 164, 173, 175, 176, 187, 188, 205, 207, 210, 220, 222, 235, 238, 253, 256, 264, 264, 289, 290, 298, 298, 299, 306, 307, 312, 327, 338, 342, 347, 353, 357, 387, 401, 406, 423, 429, 430, 444, 460, 474, 540, 564, 578, 581, 581, 591, 591, 594, 633, 648, 654, 679], "ζ = 1": [37, 39, 46, 47, 67, 84, 93, 98, 106, 115, 126, 127, 129, 129, 129, 139, 141, 141, 142, 145, 146, 149, 150, 155, 158, 164, 168, 169, 175, 179, 189, 191, 205, 210, 211, 215, 219, 231, 238, 256, 261, 264, 273, 283, 285, 298, 299, 300, 305, 307, 313, 328, 342, 346, 353, 357, 371, 385, 390, 399, 428, 429, 430, 441, 460, 474, 541, 562, 578, 581, 582, 591, 592, 594, 632, 649, 655, 679]}, "(0, ζ, 0)": {"ζ = 0": [0, 0, 0, 78, 78, 79, 83, 109, 113, 116, 124, 126, 127, 127, 131, 141, 141, 143, 144, 144, 146, 147, 154, 157, 161, 161, 167, 167, 174, 176, 186, 187, 204, 206, 210, 218, 234, 238, 239, 241, 254, 256, 264, 294, 294, 295, 297, 299, 307, 308, 310, 321, 326, 342, 346, 353, 357, 387, 403, 412, 419, 429, 430, 447, 459, 474, 540, 566, 578, 580, 581, 590, 591, 593, 633, 649, 651, 679], "ζ = 1/2*": [48, 68, 81, 89, 91, 95, 98, 103, 109, 109, 111, 113, 119, 121, 123, 127, 134, 141, 147, 153, 155, 158, 160, 162, 170, 171, 178, 192, 194, 195, 207, 218, 220, 222, 233, 235, 236, 241, 241, 245, 254, 260, 274, 279, 280, 282, 282, 295, 297, 300, 308, 310, 320, 326, 340, 358, 389, 389, 399, 415, 428, 437, 460, 470, 476, 476, 501, 501, 565, 585, 589, 593, 605, 617, 637, 648, 648, 685], "ζ = 1": [37, 39, 46, 47, 67, 84, 93, 98, 106, 115, 126, 127, 129, 129, 129, 139, 141, 141, 142, 145, 146, 149, 150, 155, 158, 164, 168, 169, 175, 179, 189, 191, 205, 210, 211, 215, 219, 231, 238, 256, 261, 264, 273, 283, 285, 298, 299, 300, 305, 307, 313, 328, 342, 346, 353, 357, 371, 385, 390, 399, 428, 429, 430, 441, 460, 474, 541, 562, 578, 581, 582, 591, 592, 594, 632, 649, 655, 679]}, "(0, 0, ζ)": {"ζ = 0": [0, 0, 0, 78, 78, 79, 83, 109, 113, 116, 124, 126, 127, 127, 131, 141, 141, 143, 144, 144, 146, 147, 154, 157, 161, 161, 167, 167, 174, 176, 186, 187, 204, 206, 210, 218, 234, 238, 239, 241, 254, 256, 264, 294, 294, 295, 297, 299, 307, 308, 310, 321, 326, 342, 346, 353, 357, 387, 403, 412, 419, 429, 430, 447, 459, 474, 540, 566, 578, 580, 581, 590, 591, 593, 633, 649, 651, 679], "ζ = 1/2*": [78, 82, 83, 89, 92, 94, 99, 103, 107, 112, 114, 119, 121, 121, 134, 137, 137, 138, 144, 153, 155, 158, 160, 165, 168, 169, 182, 183, 194, 197, 216, 217, 219, 226, 232, 238, 241, 243, 243, 244, 259, 270, 275, 278, 281, 283, 294, 300, 300, 302, 304, 310, 313, 329, 339, 352, 388, 395, 416, 422, 437, 444, 448, 450, 486, 486, 490, 490, 557, 559, 586, 597, 599, 610, 639, 643, 676, 677], "ζ = 1": [37, 39, 46, 47, 67, 84, 93, 98, 106, 115, 126, 127, 129, 129, 129, 139, 141, 141, 142, 145, 146, 149, 150, 155, 158, 164, 168, 169, 175, 179, 189, 191, 205, 210, 211, 215, 219, 231, 238, 256, 261, 264, 273, 283, 285, 298, 299, 300, 305, 307, 313, 328, 342, 346, 353, 357, 371, 385, 390, 399, 428, 429, 430, 441, 460, 474, 541, 562, 578, 581, 582, 591, 592, 594, 632, 649, 655, 679]}}, "density_of_states": {"bin_width_cm-1": 40, "percent_of_modes": [0, 3, 12, 13, 10, 8, 9, 9, 6, 3, 4, 5, 1, 2, 6, 2, 3, 1]}, "mean_frequency_cm-1": 288, "mean_frequency_by_element_cm-1": {"Sr": 134, "Eu": 135, "Cu": 221, "Ga": 246, "O": 380}, "debye_temperature_of_the_mean_frequency_K": 553, "widest_gap_cm-1": 15, "branch_groups": [{"branches": 74, "range_cm-1": [0, 617], "kinetic_energy_percent": {"O": 52, "Cu": 16, "Sr": 16}}, {"branches": 4, "range_cm-1": [632, 686], "kinetic_energy_percent": {"O": 89, "Ga": 10}}], "zero_point_energy_meV_per_atom": 53.6, "vibrational_free_energy_meV_per_atom": {"50 K": 53, "100 K": 51, "200 K": 40, "298 K": 19, "600 K": -82, "1000 K": -273}, "vibrational_entropy_J_per_K_mol_atoms": {"50 K": 1.7, "100 K": 6.4, "200 K": 16.0, "298 K": 23.7, "600 K": 39.4, "1000 K": 51.7}, "isochoric_heat_capacity_J_per_K_mol_atoms": {"50 K": 3.9, "100 K": 10.2, "200 K": 17.5, "298 K": 20.7, "600 K": 23.7, "1000 K": 24.5}, "isochoric_specific_heat_at_298_K_J_per_g_K": 0.423, "mean_on_site_force_constant_N_per_m": {"Sr": 111, "Eu": 189, "Cu": 226, "Ga": 355, "O": 159}, "rms_displacement_along_one_axis_at_298_K_Å": {"Sr": 0.087, "Eu": 0.065, "Cu": 0.072, "Ga": 0.075, "O": 0.09}, "rms_displacement_along_one_axis_at_0_K_Å": {"Sr": 0.041, "Eu": 0.031, "Cu": 0.039, "Ga": 0.038, "O": 0.059}, "rms_displacement_by_axis_at_298_K_Å": {"Sr": {"a": 0.077, "b": 0.093, "c": 0.091}, "Eu": {"a": 0.069, "b": 0.064, "c": 0.063}, "Cu": {"a": 0.092, "b": 0.059, "c": 0.059}, "Ga": {"a": 0.066, "b": 0.08, "c": 0.077}, "O": {"a": 0.093, "b": 0.09, "c": 0.088}}}, "ground_state": {"method": "r²SCAN", "program": "dft", "energy_above_hull_meV_per_atom": 0, "magnetic_order": "ferrimagnetic"}, "notes_on_the_results": {"notes": ["With so small a gap the electrons are smeared by 0.15 eV, as a metal's are, which can put some of them across it.", "The band gap in r²SCAN is too small for Born charges, so the LO–TO splitting is left out near Γ, and the top of each band of modes may be too low. So may the highest frequency, and any gap between the bands may be too wide or not be real.", "The zone's boundary is listed only where a wave doubles the cell. The softest mode there has 39% of its kinetic energy on Eu, 26% on Cu, 21% on Sr and 14% on O, and moves the atoms mostly along c.", "The remaining notes are on the crystal's structure and ground state.", "Its Eu has a moment of about 6 μB, which marks it as trivalent, or nearly so. The real trivalent ion has no moment in its ground state, since its orbital moment, which is left out here, cancels its spin. r²SCAN also puts its one empty majority-spin 4f level at or just above the Fermi level, which closes any real gap or makes it far too narrow."]}, "run_times": {"this_property": ["r²SCAN single point, 368 runs (spin-polarised): from 49 s (26 atoms, 160 k-points) to 12 min (52 atoms, 80 k-points) on 16 vCPUs, summing to 29 h.", "phonopy, phonon spectrum and thermal properties from given force constants (26 atoms): 3 s on 4 vCPUs (Intel Xeon).", "phonopy, phonon density of states from given force constants (26 atoms): 2 s on 4 vCPUs (Intel Xeon).", "phonopy, phonon dispersion from given force constants (26 atoms): 1 s on 4 vCPUs (Intel Xeon).", "Together these used 457 vCPU-hours."]}}